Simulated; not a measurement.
{"material": "amorphous Si₇₀B₃₀ oxynitride with 31% N", "nominal_atomic_percent": {"B": 11.53, "N": 19.08, "O": 42.48, "Si": 26.91}, "how_its_cells_were_made": "The learned potential PET-MAD-S 1.6 cooled 6 melts of about 102 atoms (starting temperature 4100 to 4500 K) at 110 to 120 K/ps, with its pressure corrected to DFT's, to 45% of their starting temperature, and then to 300 K in a few ps. VASP, in r²SCAN+rVV10 without spin, then relaxed each glass's atoms and volume at 0 K. Springs kept the hot anions from pairing. So fast a quench leaves more disorder than a real glass has, and the composition may really crystallise or unmix.", "cell": "Number 6 of 6. One cell's values scatter about the glass's.", "atoms_in_the_cell": {"B": 12, "N": 20, "O": 44, "Si": 28}, "structure": {"method": "A learned potential's quench, last relaxed in r²SCAN+rVV10 by our DFT code.", "cubic_cell_side_angstrom": 11.212, "positions_angstrom": {"B": [[2.91, 1.14, 2.08], [0.29, 9.43, 8.0], [2.46, 8.25, 4.38], [2.23, 9.94, 1.83], [5.08, 5.64, 7.74], [0.45, 0.84, 5.35], [6.72, 6.92, 3.07], [10.73, 5.05, 7.08], [0.65, 6.24, 11.18], [1.46, 0.58, 7.61], [2.84, 3.2, 10.6], [6.76, 11.0, 0.76]], "N": [[11.17, 7.49, 0.33], [9.63, 8.45, 4.9], [5.48, 7.0, 7.61], [10.66, 9.25, 6.91], [5.9, 4.64, 8.47], [0.62, 1.29, 6.63], [11.11, 6.62, 3.07], [0.62, 4.19, 7.27], [0.07, 10.89, 4.6], [10.62, 6.39, 6.31], [6.51, 0.63, 1.92], [2.39, 1.6, 8.0], [1.4, 10.41, 8.1], [1.86, 0.1, 2.24], [9.93, 9.12, 2.28], [7.99, 10.44, 0.47], [2.78, 3.11, 5.71], [4.21, 5.66, 2.02], [4.32, 9.68, 6.58], [1.13, 8.21, 4.93]], "O": [[8.0, 10.35, 3.77], [10.71, 2.96, 0.61], [10.44, 1.16, 2.41], [6.31, 9.1, 8.45], [10.21, 2.94, 9.33], [11.21, 5.21, 10.58], [6.85, 5.79, 2.32], [1.62, 4.53, 2.2], [1.01, 1.71, 4.26], [8.38, 2.72, 1.88], [5.94, 5.05, 11.18], [7.74, 7.79, 3.07], [3.44, 9.81, 1.15], [5.67, 10.73, 11.14], [10.65, 10.1, 11.11], [7.75, 2.75, 7.91], [3.18, 2.1, 3.01], [0.97, 5.15, 4.66], [5.31, 1.7, 8.21], [1.83, 9.38, 10.53], [3.65, 8.65, 8.88], [9.45, 4.78, 7.63], [8.3, 7.65, 7.37], [5.88, 3.38, 2.05], [8.15, 4.3, 9.94], [3.93, 5.16, 7.12], [1.53, 3.05, 10.24], [3.17, 9.38, 4.13], [0.02, 8.52, 9.01], [3.25, 0.51, 5.13], [2.95, 7.02, 4.04], [10.47, 3.81, 3.05], [7.26, 6.75, 9.64], [3.86, 2.58, 9.98], [5.44, 10.67, 4.22], [5.59, 7.18, 3.8], [1.41, 8.88, 2.09], [7.0, 1.71, 4.0], [3.3, 3.94, 0.4], [5.53, 3.29, 6.24], [4.46, 4.9, 4.54], [3.68, 1.13, 0.95], [3.57, 11.17, 9.78], [1.99, 6.21, 0.31]], "Si": [[4.85, 8.67, 7.72], [0.4, 4.97, 3.15], [4.28, 6.23, 3.64], [6.15, 3.07, 7.73], [11.09, 9.34, 5.27], [2.78, 5.16, 1.27], [8.91, 3.66, 8.65], [3.84, 1.48, 8.84], [4.12, 10.31, 5.11], [0.02, 7.95, 2.01], [0.48, 0.49, 3.15], [6.96, 7.62, 8.3], [0.31, 8.84, 10.56], [9.65, 7.81, 6.55], [2.73, 1.9, 4.57], [6.93, 2.21, 2.41], [4.15, 4.11, 5.9], [5.71, 4.91, 1.55], [9.97, 2.7, 1.99], [6.72, 0.13, 3.56], [4.14, 10.97, 0.24], [6.81, 5.2, 9.84], [9.41, 9.99, 0.92], [8.74, 8.92, 3.56], [2.62, 9.83, 9.19], [1.5, 2.87, 6.97], [0.01, 3.57, 10.43], [0.32, 6.65, 4.87]]}}, "density": {"method": "The volume that VASP's r²SCAN+rVV10 gave after the learned potential's quench.", "known_error": "It was 4% from the measured density (root mean square) in 45 oxide glasses and dense films.", "g_per_cm3": 2.24}, "thermal_conductivity": {"method": "Calculated by the harmonic theory of Allen and Feldman, in r²SCAN+rVV10 without spin, by our plane-wave PAW DFT code. That relaxed the cell's atoms again at its volume, to 0.003 eV/Å, and found its force constants by perturbation theory, at 500 eV and Γ. They were interpolated to 4×4×4 wavevectors, with the long-ranged forces of the Born charges. A mode's diffusivity sums its couplings to the others by the heat flux, and we gave that sum's delta function a Gaussian's standard deviation of 1.7 meV, which is four spacings of the lower half of the modes. The modes have Bose–Einstein statistics, and the structure is frozen at every temperature. Anharmonicity, the long free paths of sound waves, any electrons' heat and a film's interfaces are left out.", "known_error": "It usually reads low, and it failed its check on films. For about 55 bulk oxide glasses at room temperature, it gave a median 0.8 of the measured value, and 0.65 to 1.1 for eight in ten. About a quarter of those were measured as diffusivities, which we multiplied by our own heat capacities. For 19 oxide and nitride films the median was 0.8 too, but that range was 0.5 to 1.6, and it predicted the changes between one laboratory's films no better than assuming none. In–Zn and In–Ga–Zn oxides read 0.45 to 0.75, and no oxide of Hf or Zr could be checked. Other temperatures are nearly unchecked, and the cold values can be much lower still, as Si₃N₄'s was at 100 K.", "at_300_k_w_per_m_k": 0.862, "along_x_y_and_z_at_300_k_w_per_m_k": [0.969, 0.839, 0.78], "by_temperature_w_per_m_k": {"100 K": 0.393, "150 K": 0.568, "200 K": 0.696, "250 K": 0.79, "300 K": 0.862, "400 K": 0.964, "500 K": 1.03, "600 K": 1.07}}, "dielectric_response": {"method": "Perturbation theory in r²SCAN+rVV10 by our DFT code, on a shifted 2×2×2 mesh, with the ions' part from the harmonic modes at Γ. One soft mode can dominate that part in a cell.", "known_error": "These weren't themselves checked against measurements. In 356 oxide cells both constants were a median 2% above those of a method in VASP, whose static constant erred by about 25% against measured oxides. That one was 1.6 to 1.8 times too high for five of nine films with much La or Zr, and only 0.4 to 0.6 of the four highest measured constants, those of Nb₂O₅, SrTa₂O₆, LaLuO₃ and a bismuth borate.", "electronic_dielectric_constant": 2.56, "static_dielectric_constant": 4.64, "mean_born_charges_e": {"B": 2.17, "N": -2.01, "O": -1.7, "Si": 3.18}}, "run_times": ["r²SCAN+rVV10 relaxation, perturbation theory with a field and Allen–Feldman sums in our DFT code (104 atoms): 482 s on 16 vCPUs (AMD EPYC)."]}